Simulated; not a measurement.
{"formula": "SrLa2F8", "space_group": "Cm", "property": "lattice thermal conductivity", "of": {"temperature_K": 300}, "method": {"name": "harmonic phonons by finite displacements in r²SCAN", "program": "Our DFT code for the forces and phonopy 4.13 for the interpolation, with our own scripts for the force constants and sums", "known_error": "In our tests of r²SCAN, 11 of 136 crystals with a measured structure had an imaginary mode, and in 7 crystals whose lowest mode was at 20i to 73i cm⁻¹, VASP's lay within 9 cm⁻¹ of it."}, "notes": ["Wavevectors q are in the reciprocal axes of the conventional cell.", "The remaining notes are on the crystal's structure and ground state.", "The gap of a halide in r²SCAN is typically 25 to 35% too narrow, by our tests."], "caution": "Some of these results are doubtful; see the notes after them.", "structure": {"cell": {"a": 7.289, "b": 10.835, "c": 4.458, "beta": 105.52}, "sites": [["Sr", "2a", 0, 0, 0], ["La", "4b", 0.0111, 0.3204, 0.3853], ["F", "2a", 0.3737, 0, 0.0828], ["F", "2a", 0.6507, 0, 0.6872], ["F", "4b", -0.0016, 0.2322, 0.8763], ["F", "4b", 0.1976, 0.1337, 0.4412], ["F", "4b", 0.3141, 0.3656, 0.2851]], "relaxed_in": "r²SCAN", "starting_structure": "a calculated one from the Alexandria database"}, "values": {"conductivity_W_per_m_K": null}, "ground_state": {"method": "r²SCAN", "program": "our DFT code", "energy_above_hull_meV_per_atom": 72, "magnetic_order": "none"}, "notes_on_the_results": {"notes": ["No conductivity was calculated, since the Boltzmann equation needs every phonon to be real.", "There are imaginary modes at 1 of the 6 wavevectors that were calculated. The lowest calculated mode is 26i cm⁻¹ at q = (0, 0, 1/2). It has 79% of its kinetic energy on F and 17% on La. F moves furthest. So the crystal would distort at 0 K, unless zero-point motion prevents it. Heat can make such a structure stable, which harmonic phonons can't show."]}, "run_times": {"this_property": ["Our DFT code, r²SCAN single point, 37 runs (11 atoms, 96 k-points): 16 to 21 s each on 4 vCPUs (AMD EPYC), summing to 12 min.", "Our DFT code, r²SCAN single point, 120 runs (22 atoms, 48 k-points): 10 to 29 s each on 16 vCPUs, summing to 25 min.", "Our DFT code, r²SCAN DFPT permittivity and Born charges with their ground state (11 atoms, 75 k-points, further k-points of its own for the field's response): 10 s on 16 vCPUs (AMD EPYC).", "phonopy, phonon spectrum and thermal properties from given force constants (11 atoms): 4 s on 4 vCPUs (AMD EPYC).", "phonopy, phonon density of states from given force constants (11 atoms): 2 s on 4 vCPUs (AMD EPYC).", "Together these used 7.5 vCPU-hours."]}}